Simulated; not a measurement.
{"property": "core-level binding energies and their shifts (XPS)", "surface": "bare Si₀.₅Ge₀.₅(100), with buckled dimers (p(2×2))", "species": "NF3 (nitrogen trifluoride), after a reaction on the surface. It is split into FN (bonded to the surface's Ge and Si), F (bonded to the surface's Si) and F (bonded to the surface's Ge). Within the adsorbate 2 F–N bonds opened. Within the slab 1 Ge–Si bond opened.", "structure_from": "r²SCAN+rVV10 in our DFT code relaxed it, after a search with a learned potential. That search was for the whole adsorbate and met this product on the way, so other products may lie lower, and the barrier to it wasn't calculated. In that functional it lies at -7.80 eV from the clean slab and the free adsorbate.", "series": ["Core levels of the products of the adsorption of fluorinating gases on bare Si₀.₅Ge₀.₅(100), with buckled dimers (p(2×2)), changing the gas", "Core levels of the products of the adsorption of the compounds MF3 on bare Si₀.₅Ge₀.₅(100), with buckled dimers (p(2×2)), changing the central atom M", "Core levels of the products of the adsorption of NF3 on the bare (100) faces of group IV, changing the crystal", "Core levels of the products of the adsorption of NF3 on Si₀.₅Ge₀.₅(100), changing how the surface is ended"], "slab": "The slab was cut from the bulk crystal, with 7 atomic layers and an H-capped back. The lowest 2 layers and their H are held. Here its cell has 28 Si, 28 Ge, 16 H, N and 3 F in all, on 1.22 nm², which makes 0.82 of the added species per nm². The alloy is one random arrangement, with each layer half Ge and every dimer Si–Ge, whereas Ge gathers at a real face.", "definition": "A binding energy is the energy that takes one electron out of that atom's core shell, with the other electrons relaxed and the nuclei held, as in the main line of an X-ray photoelectron spectrum (XPS). It counts from the clean face's vacuum level, with the substrate's own lines held where they are on the clean face, as spectra are aligned in practice. A measured spectrum counts from the sample's Fermi level, and so lies several eV lower, so it's the distances between the lines here, the substrate's included, that compare with one. A shift is this line less the other, so that a positive one is a higher binding energy. Its initial-state part is the change in the depth of the shell's Kohn–Sham level without a hole, and its final-state part is the rest, which is negative where the hole is better screened. Satellites, multiplets and vibrations are left out.", "method": "Plane-wave PAW DFT in VASP 6.6.1, in r²SCAN, HSE06 and PBEsol, all on that one structure, with a cutoff of 450 eV, real-space projectors, Gaussian smearing of 0.05 eV, a shifted 2×2 mesh, and the Coulomb kernel cut off across the vacuum. The PAW files are Si_GW, Ge_d, H, N_GW and F. Each energy is the difference of two self-consistent total energies, with and without the hole (ΔSCF). The hole is spherical and has no spin, and the rest of the core is frozen. The runs have no spin. The electron leaves the slab. Our own classical correction turns the thin slab, with a hole in every cell, into a thick solid with one hole. It treats the hole as a charge in a layered dielectric (after Komsa and Pasquarello, Phys. Rev. Lett. 110, 095505, 2013), whose permittivity is the slab's own answer to a field in r²SCAN. With a hole the bands' fillings are held, with few or no empty bands, so VASP's warnings of too few bands and of their order are expected. The energy is minimised until a step gains under 3 meV, or for at most 16 steps (twice, if those still gain over 30), in PBEsol from the ground state's orbitals, and then in each other functional from the last one's. That aims at the state which grows out of the ground state, though where the hole pulls an empty level down, electrons can drift into it. Ge's 3d shell is in the valence, so a hole in its 3p shell stands in for one in 3d. HSE06 took one point of that mesh, plus r²SCAN's change from there to the whole mesh. Charges are Bader's, from critic2, and count the hole's own. They're only a rough guide to a shift, since a hole makes its atom's basin swell, and the border between two atoms of one element moves easily. So a species' gain of Bader electrons overstates what the hole draws from the slab, most of all where its atom is bonded to the surface. A bond here is a distance within about 0.4 Å of the sum of two covalent radii.", "scale": "The calculation gives only differences, so each functional is made to match one measured line of each element, which no shift depends on: F 1s at 694.31 eV in HF gas (as given by Beach, 1985); N 1s at 405.52 eV in NH3 gas (as given by Jana and Herbert, 2023); Si 2p3/2 at 107.1 eV in SiH4 gas (our estimate from the 107.3 eV that Ozaki et al., 2016 give for Si 2p, which we take for the doublet's centre); Ge 3d5/2 at 36.85 eV in GeH4 gas (our estimate from the unresolved doublet's 36.9 eV in Perry and Jolly, 1973, on a later calibration).", "known_errors": "Our lab check was on bare and ended faces of Si, Ge, diamond and SiC, small organic molecules on Si and Ge, and bare III–V faces. r²SCAN missed 31 measured shifts between two lines of one element in one sample by 0.12 eV on average, or 25% of their mean size (HSE06 by 0.12 eV and PBEsol by 0.14 eV), and by 0.6 at most, and had the right sign in 24 of the 25 of 0.2 eV or more. It missed 6 distances between lines of unlike elements by 0.17 eV on average, or 0.06% (HSE06 by 0.16 eV and PBEsol by 0.24 eV), and by 0.3 at most. In a change of those from one species or surface to another it missed by 0.23 eV, or 25% of the changes' mean size. That met our own marks. On the molecules by which we chose the PAW files, r²SCAN's shifts differed on average from those of all-electron PySCF, whose whole core relaxes, by 0.03 eV for F (3%; 8 molecules; 0.01 eV in the final-state part alone), 0.04 eV for N (1%; 8 molecules; 0.02 eV in the final-state part alone), 0.18 eV for Si (7%; 6 molecules; 0.11 eV in the final-state part alone) and 0.04 eV for Ge (1%; 5 molecules; 0.10 eV in the final-state part alone). In tests on a few insulators and semiconductors, a line moved by 0.03 eV on average and 0.16 at most with the holes twice as far apart, at the same coverage (21 holes, in PBEsol); by 0.03 eV on average and 0.10 at most with a thicker slab (9 holes, in PBEsol); by 0.01 eV on average and 0.08 at most with a finer k-mesh (15 holes, in PBEsol); by 0.03 eV on average and 0.13 at most with a cutoff of 600 eV and exact projectors (9 holes, in r²SCAN). Between our thin slabs of one compound, the distance of the substrate's own lines from each other varies by up to about 0.4 eV (0.7 in SrTiO₃). No shift of a surface species from a free molecule was checked against measurements, and such a one also has the error of the face's vacuum level. The lines are for this coverage, and include the field of the species in the other cells. In three PBEsol tests outside metals, a quarter of the coverage moved a line by 0.14 to 0.37 eV, or 14 to 27% of the species' change to the vacuum level. A line also depends on its structure: bonds 0.02 Å shorter moved one molecule's Hf 4f by 0.22 eV.", "substrate": {"about": "Its own lines are of a hole on one atom near the clean slab's middle, which is only 4 Å under its outermost atoms, moved by their initial-state shifts to the mean of that element's atoms there.", "binding_energy_eV": {"Si 2p3/2": {"r²SCAN": 104.21, "HSE06": 104.23, "PBEsol": 104.29}, "Ge 3d5/2": {"r²SCAN": 33.92, "HSE06": 33.94, "PBEsol": 33.93}}, "standard_deviation_of_those_atoms'_levels_in_r²SCAN_eV": {"Si": 0.13, "Ge": 0.08}, "electronic_permittivity_in_the_slab's_middle_in_r²SCAN": 13.7, "change_of_the_vacuum_level_from_the_clean_face's_in_r²SCAN_eV": 0.59}, "lines": [{"line": "F 1s", "atom": "F1", "which_is": "F, bonded to Si of the surface", "atoms_like_it_with_itself": 1, "bond_lengths_ang": {"surface Si": [1.6]}, "height_over_the_clean_face's_outermost_heavy_atom_ang": 0.8, "binding_energy_eV": {"r²SCAN": 690.35, "HSE06": 690.21, "PBEsol": 690.26}, "shifts": [{"from": "free NF3's F bonded to N", "eV": {"r²SCAN": -4.44, "HSE06": -4.64, "PBEsol": -4.51}, "initial-state_part_in_r²SCAN_eV": -2.34, "final-state_part_in_r²SCAN_eV": -2.1}], "in_r²SCAN": {"bader_charge_without_and_with_the_hole_e": [-0.85, -0.05], "species'_gain_of_bader_electrons_with_the_hole": 0.2, "correction_for_the_hole's_images_already_included_eV": 2.38}}, {"line": "N 1s", "atom": "N2", "which_is": "N in FN, bonded to F, and to Si and Ge of the surface", "atoms_like_it_with_itself": 1, "bond_lengths_ang": {"F": [1.48], "surface Si": [1.76], "surface Ge": [1.88]}, "height_over_the_clean_face's_outermost_heavy_atom_ang": 0.4, "doubt": "Its energy was slow to settle, probably as electrons drifted into a level that the hole pulls down. So every functional's value may include some or all of that transfer, and a measured line may be split, or lie higher. ", "binding_energy_eV": {"r²SCAN": 403.74, "HSE06": 403.93, "PBEsol": 403.75}, "shifts": [{"from": "free NF3's N bonded to 3 F", "eV": {"r²SCAN": -10.47, "HSE06": -10.59, "PBEsol": -10.38}, "initial-state_part_in_r²SCAN_eV": -6.07, "final-state_part_in_r²SCAN_eV": -4.4}], "in_r²SCAN": {"bader_charge_without_and_with_the_hole_e": [-0.96, -0.83], "species'_gain_of_bader_electrons_with_the_hole": 0.62, "correction_for_the_hole's_images_already_included_eV": 2.24}}, {"line": "F 1s", "atom": "F3", "which_is": "F, bonded to Ge of the surface", "atoms_like_it_with_itself": 1, "bond_lengths_ang": {"surface Ge": [1.75]}, "height_over_the_clean_face's_outermost_heavy_atom_ang": 0.9, "binding_energy_eV": {"r²SCAN": 689.23, "HSE06": 689.14, "PBEsol": 689.15}, "shifts": [{"from": "free NF3's F bonded to N", "eV": {"r²SCAN": -5.57, "HSE06": -5.71, "PBEsol": -5.62}, "initial-state_part_in_r²SCAN_eV": -3.02, "final-state_part_in_r²SCAN_eV": -2.55}], "in_r²SCAN": {"bader_charge_without_and_with_the_hole_e": [-0.71, 0.01], "species'_gain_of_bader_electrons_with_the_hole": 0.25, "correction_for_the_hole's_images_already_included_eV": 2.42}}, {"line": "F 1s", "atom": "F4", "which_is": "F in FN, bonded to N", "atoms_like_it_with_itself": 1, "bond_lengths_ang": {"N": [1.48]}, "height_over_the_clean_face's_outermost_heavy_atom_ang": 1.2, "doubt": "Its energy was slow to settle, probably as electrons drifted into a level that the hole pulls down. So every functional's value may include some or all of that transfer, and a measured line may be split, or lie higher. ", "binding_energy_eV": {"r²SCAN": 689.5, "HSE06": 689.5, "PBEsol": 689.47}, "shifts": [{"from": "free NF3's F bonded to N", "eV": {"r²SCAN": -5.29, "HSE06": -5.36, "PBEsol": -5.31}, "initial-state_part_in_r²SCAN_eV": -1.64, "final-state_part_in_r²SCAN_eV": -3.65}], "in_r²SCAN": {"bader_charge_without_and_with_the_hole_e": [-0.39, 0.1], "species'_gain_of_bader_electrons_with_the_hole": 0.56, "correction_for_the_hole's_images_already_included_eV": 2.33}}, {"line": "Si 2p3/2", "atom": "Si5", "which_is": "surface Si bonded to Si and Ge, and to F and N of the species", "atoms_like_it_with_itself": 1, "bond_lengths_ang": {"Si": [2.35], "Ge": [2.39], "species F": [1.6], "species N": [1.76]}, "height_over_the_clean_face's_outermost_heavy_atom_ang": -0.4, "binding_energy_eV": {"r²SCAN": 105.51, "HSE06": 105.53, "PBEsol": 105.43}, "shifts": [{"from": "the substrate's own line", "eV": {"r²SCAN": 1.3, "HSE06": 1.31, "PBEsol": 1.14}, "initial-state_part_in_r²SCAN_eV": 0.59, "final-state_part_in_r²SCAN_eV": 0.71}], "in_r²SCAN": {"bader_charge_without_and_with_the_hole_e": [1.61, 1.02], "correction_for_the_hole's_images_already_included_eV": 2.2}}, {"line": "Ge 3d5/2", "atom": "Ge6", "which_is": "surface Ge bonded to Si and Ge, and to F and N of the species", "atoms_like_it_with_itself": 1, "bond_lengths_ang": {"Si": [2.4], "Ge": [2.45], "species F": [1.75], "species N": [1.88]}, "height_over_the_clean_face's_outermost_heavy_atom_ang": -0.4, "binding_energy_eV": {"r²SCAN": 35.21, "HSE06": 35.3, "PBEsol": 35.09}, "shifts": [{"from": "the substrate's own line", "eV": {"r²SCAN": 1.29, "HSE06": 1.36, "PBEsol": 1.16}, "initial-state_part_in_r²SCAN_eV": 0.8, "final-state_part_in_r²SCAN_eV": 0.49}], "in_r²SCAN": {"bader_charge_without_and_with_the_hole_e": [1.05, 0.88], "correction_for_the_hole's_images_already_included_eV": 2.22}}], "agreement_of_the_functionals": {"shifts_whose_sign_they_agree_on": 6, "shifts_whose_sign_they_disagree_on": 0, "their_mean_span": "0.16 eV, or 3% of the shifts' mean size"}, "clean_face's_top_atoms'_binding_energies_in_r²SCAN_eV": ["Ge bonded to Si and 2 Ge, 0.0 Å deep: 33.40", "Si bonded to 3 Ge, 0.9 Å deep: 104.36", "Ge bonded to 2 Si and Ge, 0.0 Å deep: 33.38", "Ge bonded to 3 Si, 0.1 Å deep: 33.32", "Si bonded to Si and 2 Ge, 0.9 Å deep: 104.31", "Si bonded to 2 Si and Ge, 0.9 Å deep: 104.28", "Ge bonded to Si and 3 Ge, 1.5 Å deep: 33.81", "Si bonded to Si and 3 Ge, 1.6 Å deep: 104.17"], "structure": {"about": "In Å, with z along the outward normal. The atoms with lines are numbered, and the rest of the species and the slab's nearest atoms follow.", "cell_ang": [[11.067, 0.0, 0.0], [0.0, 11.067, 0.0], [0.0, 0.0, 21.0]], "atoms": ["F1 0.00 0.00 0.00", "N2 -1.91 1.88 -0.35", "F3 -3.97 3.78 0.16", "F4 -1.08 2.81 0.44", "Si5 -0.75 0.82 -1.15", "Ge6 -3.12 3.04 -1.19", "Si -2.05 -0.67 -2.43", "Ge 0.87 2.16 -2.29", "Si -4.71 1.90 -2.57", "Ge -1.88 4.80 -2.35", "Ge 1.84 3.91 -0.74"]}, "run_times": ["the ground state of a slab in VASP, in PBEsol and then r²SCAN, with its answer to a field (76 atoms): 996 s on 16 vCPUs (AMD EPYC).", "the ground state of a slab in VASP, in PBEsol and then r²SCAN and then HSE06 (76 atoms): 1,176 s on 16 vCPUs (AMD EPYC).", "a core hole of a slab in VASP, in PBEsol and then r²SCAN, 6 runs (76 atoms): 389 to 574 s each on 16 vCPUs (AMD EPYC, Intel Xeon).", "a core hole of a slab in VASP, in PBEsol and then r²SCAN and then HSE06, 6 runs (76 atoms): 726 to 1,678 s each on 16 vCPUs (AMD EPYC, Intel Xeon)."]}